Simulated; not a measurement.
{"formula": "B2O3", "space_group": "P2_12_12_1", "property": "Bader charges", "method": {"name": "r²SCAN, with Bader's analysis of the density", "program": "our DFT code", "known_error": "In our tests on over 100 crystals, our DFT code's and VASP's mean charges of an element differed by 0.01 e in the median, and by about 0.3 e at most, in perchlorates, where our DFT code's match a calculation with all the electrons."}, "notes": ["A Bader charge is not an oxidation state: in a salt it's usually smaller, and in an alloy it also counts how the atoms share the space.", "Our own script averages the atoms' charges, and gives any maximum of the density on a bond between two like atoms of a non-metal or metalloid to those atoms.", "The remaining notes are on the crystal's structure and ground state.", "The gap in r²SCAN is typically 20 to 30% too narrow, by our tests."], "caution": "The crystal's structure or ground state is in some doubt; see the notes after the results.", "structure": {"cell": {"a": 4.194, "b": 4.319, "c": 7.913}, "sites": [["B", "4a", 0.0544, 0.0825, 0.0003], ["B", "4a", 0.0903, 0.5746, 0.8312], ["O", "4a", -0.0014, 0.9115, 0.8319], ["O", "4a", 0.0856, 0.4447, 0.3634], ["O", "4a", 0.0891, 0.8931, 0.5336]], "relaxed_in": "r²SCAN", "starting_structure": "a calculated one from the Open Quantum Materials Database"}, "values": {"mean_charges_e": {"B": 2.44, "O": -1.63}, "mean_basin_volumes_Å3": {"B": 1.2, "O": 11.2}}, "ground_state": {"method": "r²SCAN", "program": "our DFT code", "energy_above_hull_meV_per_atom": 65, "magnetic_order": "none"}, "notes_on_the_results": {"notes": ["The remaining notes are on the crystal's structure and ground state.", "The crystal lies 65 meV per atom above another structure of this formula, a measured one (COD 1510796) in space group P3_121."]}, "run_times": {"this_property": ["Our DFT code, r²SCAN single point with Bader charges (20 atoms, 280 k-points): 39 s on 4 vCPUs (Intel Xeon)."]}}